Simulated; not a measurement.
{"formula": "CaSb2O4", "space_group": "C2/m", "property": "one free layer's structure and bands, and the energy to peel it off the crystal", "method": {"name": "r²SCAN+rVV10, with HSE06 for the gap that is marked so", "program": "dft", "known_error": "In our tests its exfoliation energies lay within the wide scatter of measurements for three crystals and 35% under the one measurement for a fourth, the gaps of 11 monolayers were on average a fifth narrower than tunnelling spectra give on a substrate (which itself narrows them), and the ionisation energies of three dichalcogenides were within 0.15 eV of the usual values on a substrate, so that with the narrow gaps their affinities came out 0.4 to 0.6 eV too large, while wide-gap BN's ionisation energy was 1.5 eV too small. Those tests were all without HSE06."}, "notes": ["X lies along the layer's a, and Y along its b.", "The layer's other figures leave out spin–orbit coupling.", "The layer was relaxed with about 14 Å of vacuum between its images, keeping its symmetry, and wasn't tested for distortions or unstable vibrations. Its cell is converged to about 0.3% by its stress, with any steps made between relaxations in fixed cells.", "The space group and the ground state are the bulk crystal's, as are the sizes of the errors in the later notes, though their warnings about the method hold for the layer too.", "The remaining notes are on the crystal's structure and ground state.", "The gap in r²SCAN+rVV10 is typically 20 to 30% too narrow, by our tests."], "caution": "Some of these results are doubtful; see the notes after them.", "values": {"exfoliation_energy_meV_per_Å2": 19.7, "exfoliation_energy_meV_per_atom": 34, "exfoliation_energy_from_a_better_stacking_meV_per_Å2": 20.1, "layer_band_gap_eV": 3.44, "layer_gap_is_direct": false, "layer_least_direct_gap_eV": 3.73, "layer_valence_top_at": "Γ", "layer_conduction_bottom_at": "Y", "layer_band_gap_hse06_eV": 4.15, "layer_band_gap_with_spin_orbit_eV": 3.43, "layer_ionisation_energy_eV": 5.33, "layer_electron_affinity_eV": 1.89, "layer_magnetic_order": "none", "layer_thickness_between_outermost_nuclei_Å": 6.16, "layer_strain_when_freed_percent": {"least": -0.1, "greatest": 0.2}, "layer_spacing_in_the_crystal_Å": 9.42, "shortest_contact_between_layers_Å": 3.6}, "structure": {"free_layer": {"layer_group_in_its_standard_setting": "p2_1/m11", "cell": {"a": 4.089, "b": 5.952, "gamma": 90.0}, "columns": ["element", "x", "y", "height_Å"], "atoms": [["Ca", 0.25, 0.7571, -0.171], ["Ca", 0.75, 0.2429, 0.171], ["Sb", 0.75, 0.8436, -3.078], ["Sb", 0.25, 0.3916, -2.811], ["Sb", 0.75, 0.6084, 2.811], ["Sb", 0.25, 0.1564, 3.078], ["O", 0.75, 0.5032, -2.838], ["O", 0.25, 0.7367, -2.792], ["O", 0.75, 0.9361, -1.24], ["O", 0.25, 0.3776, -0.902], ["O", 0.75, 0.6224, 0.902], ["O", 0.25, 0.0639, 1.24], ["O", 0.75, 0.2633, 2.792], ["O", 0.25, 0.4968, 2.838]], "relaxed_in": "r²SCAN+rVV10"}, "bulk_crystal": {"cell": {"a": 18.975, "b": 4.083, "c": 5.958, "beta": 96.84}, "sites": [["Ca", "4i", 0.2413, 0, 0.2537], ["Sb", "4i", 0.0986, 0, 0.8411], ["Sb", "4i", 0.4127, 0, 0.708], ["O", "4i", 0.1007, 0, 0.1866], ["O", "4i", 0.2, 0, 0.8623], ["O", "4i", 0.3137, 0, 0.5929], ["O", "4i", 0.4046, 0, 0.0474]], "relaxed_in": "r²SCAN+rVV10", "starting_structure": "a guess, made by putting other elements into another crystal's structure, and relaxing or resizing it with learned potentials"}}, "ground_state": {"method": "r²SCAN+rVV10", "program": "dft", "energy_above_hull_meV_per_atom": 16, "magnetic_order": "none"}, "notes_on_the_results": {"notes": ["By an estimate from runs of rigid layers, the crystal would gain 0.4 meV/Å² by sliding its layers to another stacking.", "Where the edges lie is less sure than the gap, since other valleys may come close.", "In HSE06, by the DFT code, at the same positions and without spin–orbit coupling, the layer's gap is 4.15 eV, indirect by 0.25 eV. The crystal's gap in HSE06 is 3.67 eV.", "In the DFT code's r²SCAN+rVV10, the layer's gap is 3.43 eV with spin–orbit coupling and 3.44 eV without.", "The shortest contact between the crystal's layers is Sb–O, which may be partly a chemical bond, unlike those in the van der Waals crystals of our tests.", "The remaining notes are on the crystal's structure and ground state.", "Learned potentials relaxed some other structures of this formula and put them higher, and DFT didn't calculate them, so one may still be lower."]}, "run_times": {"this_property": ["r²SCAN+rVV10 single point, 10 runs (14 atoms): from 11 s (18 k-points, cell with vacuum) to 23 s (24 k-points, cell with vacuum) on 4 vCPUs (AMD EPYC), summing to 2.7 min.", "r²SCAN+rVV10 single point (14 atoms, 72 k-points): 8 s on 16 vCPUs (AMD EPYC).", "r²SCAN+rVV10 relaxation in a fixed cell, 4 runs (14 atoms, 24 k-points, cell with vacuum): from 8 s (5 steps) to 12 s (6 steps) on 16 vCPUs (AMD EPYC), summing to 42 s.", "r²SCAN+rVV10 single point with band energies, 4 runs (14 atoms, cell with vacuum): from 8 s (20 k-points, bands at 31 k-points) to 16 s (24 k-points, bands at 65 k-points) on 16 vCPUs (AMD EPYC), summing to 50 s.", "HSE06 single point with band energies, 2 runs (14 atoms): 20 s (25 k-points, bands at 9 k-points) and 29 s (18 k-points, bands at 5 k-points, cell with vacuum) on 16 vCPUs (AMD EPYC).", "r²SCAN+rVV10+SOC single point with band energies (14 atoms, 18 k-points, bands at 15 k-points, cell with vacuum): 28 s on 16 vCPUs (AMD EPYC).", "Together these used 58 vCPU-minutes."]}}